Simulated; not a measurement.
{"formula": "ZnTi3N2", "space_group": "P6_3/mmc", "property": "optical response and colour of a metal", "method": {"name": "r²SCAN", "program": "dft", "known_error": "In our tests on 21 metals, its reflectance near 633 nm missed the measured one by 4 percentage points in the median, but by 19 to 28 in copper, TiN and AuAl₂, and in an earlier test by 38 in VN."}, "notes": ["The spectrum is that of independent particles, without local fields or spin–orbit coupling. The free electrons' damping isn't calculated, but taken as 0.1 eV. The transitions between bands are smeared by 0.1 eV, and their lifetimes, which would smooth peaks and dips, are left out.", "A reflectance is a flat surface's at normal incidence, and the colour is that of its mirror reflection in daylight. They and ε are means over polarisations. The film is free-standing and has that mean ε, and the sunlight is AM1.5G. The sphere is far smaller than the wavelength, and a value for a range is a mean over photon energy. The dip is the lowest clear local minimum from 390 to 750 nm, and its place is only rough.", "The lowest plasmon is taken as the first energy at which ε₁ rises through zero with an ε₂ under 2, or under 5 if that zero is sharp. The strongest peak of energy loss can lie far higher. Over 8 eV ε₁ often grazes zero, so the plasmon can be many eV wide, and another zero could have counted. Its energy hasn't been tested against measurement."], "structure": {"cell": {"a": 3.024, "c": 17.977}, "sites": [["Zn", "2b", 0, 0, 0.25], ["Ti", "2a", 0, 0, 0], ["Ti", "4f", "1/3", "2/3", 0.1281], ["N", "4f", "1/3", "2/3", 0.5699]], "relaxed_in": "r²SCAN", "starting_structure": "a calculated one, made by putting other elements into a structure from the Materials Project or the Crystallography Open Database and relaxing it with the learned potential PET-OMat"}, "values": {"unscreened_plasma_energy_of_free_electrons_eV": 2.6, "polarisation_of_plasmon_and_onset": "none, as they are those of the mean ε", "lowest_plasmon_eV": 14.16, "interband_onset_eV": null, "reflectance_percent": {"450 nm": 56, "550 nm": 54, "633 nm": 53, "650 nm": 54}, "permittivity_at_633_nm": {"ε1": -0.22, "ε2": 19}, "dip_in_reflectance": {"wavelength_nm": 630, "reflectance_percent": 53}, "interband_ε2": {"0.5 eV": 70, "0.75 eV": 46, "1 eV": 37, "1.25 eV": 43, "1.5 eV": 31, "2 eV": 19, "3 eV": 12, "5 eV": 5.8}, "plasmonic_quality_−ε1/ε2_at_633_nm": 0.01, "colour_CIELAB": {"L*": 79, "a*": 0, "b*": -3, "C*": 3}, "sunlight_absorbed_by_an_opaque_piece_percent": 40, "daylight_through_a_10_nm_film_percent": 23, "width_of_hyperbolic_range_eV": 0.0, "absorption_of_a_small_sphere_in_water_um2_per_um3": {"400 to 700 nm": 16, "700 to 1350 nm": 4.5}, "mean_interband_ε2_from_800_to_2500_nm": 43}, "ground_state": {"method": "r²SCAN", "program": "dft", "energy_above_hull_meV_per_atom": 43, "magnetic_order": "none"}, "notes_on_the_results": {"notes": ["The DFT code found the electrons' ground state again for the spectrum, with its own PAW datasets, at the structure that an earlier build had relaxed. The spectrum's ε₁ includes, at each photon energy, the part from the empty bands above those that are summed, and from the atoms' cores where their datasets allow that.", "The mean ε₁ first rises through zero at 0.77 eV, but with an ε₂ of 46 that is too damped to count as a plasmon. The lowest zero that is sharp, or has little loss, is the plasmon at 14.16 eV. By axis, the lowest plasmons are: none under 8 eV (a zero at 0.55 eV is too damped) across c and 4.08 eV (a zero at 0.24 eV is too damped) along c.", "Up to 8 eV, the mean ε₂ of the transitions between bands has a local peak of 12 at 5.4 eV. It is already over 1 at 0.3 eV, the lowest energy that is looked at, so no onset is given. A clear window, in which it stays under 1 just above the plasmon, is looked for only where the plasmon lies under 5 eV.", "At 633 nm, by axis, ε is 0.13 + 19i across c and −0.92 + 18i along c.", "Between 0.5 and 5 eV, a small sphere of it in water absorbs with its most prominent peak at 3.86 eV, where its cross-section for each volume is 74 μm² per μm³ and ε is −2.5 + 3.7i for the polarisation that absorbs most. The sphere's plasmon needs ε₁ near −3.5 and a small ε₂.", "From 6.15 eV to 7.29 eV, ε₁ is negative for one polarisation and positive for another, and that is the widest of several such stretches. But to count as hyperbolic it has to be larger in size than ε₂ in both, and no such range is 0.05 eV wide. Within that stretch it comes nearest at 7.19 eV, where ε is −0.87 + 6.9i across c and 0.95 + 7.1i along c.", "ε₁ only grazes zero at the plasmon of 14.16 eV, so a small change in ε₁ would remove that crossing. At energies just above the plasmon it stays under 0.02, and it turns negative again at 14.27 eV. Its widest positive stretch after that is from 15.75 eV to the spectrum's end, at 24.00 eV."]}, "run_times": {"this_property": ["r²SCAN single point with independent-particle optics (12 atoms, 588 k-points, 79 empty bands, k·p interpolation between the k-points): 17 s on 16 vCPUs (Intel Xeon)."]}}